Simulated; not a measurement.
{"formula": "Ca2La3Ru", "space_group": "Immm", "property": "Bader charges", "method": {"name": "r²SCAN, with Bader's analysis of the density", "program": "our DFT code", "known_error": "In our tests on over 100 crystals, our DFT code's and VASP's mean charges of an element differed by 0.01 e in the median, and by about 0.3 e at most, in perchlorates, where our DFT code's match a calculation with all the electrons."}, "notes": ["Sites are numbered by element in the order of the structure's list, and are given only where an element's atoms differ by 0.05 e or more.", "A Bader charge is not an oxidation state: in a salt it's usually smaller, and in an alloy it also counts how the atoms share the space.", "Our own script averages the atoms' charges, and gives any maximum of the density on a bond between two like atoms of a non-metal or metalloid to those atoms.", "Electrons between the atoms, as in an electride, count as an atom's unless the density has a maximum there."], "values": {"mean_charges_e": {"Ca": 0.35, "La": 0.42, "Ru": -1.97}, "charges_of_unlike_sites_e": {"La1": 0.25, "La2": 0.51}, "mean_basin_volumes_Å3": {"Ca": 36.9, "La": 40.8, "Ru": 32.6}}, "structure": {"cell": {"a": 4.063, "b": 5.646, "c": 19.937}, "sites": [["Ca", "4i", 0, 0, 0.2008], ["La", "2a", 0, 0, 0], ["La", "4i", 0, 0, 0.4026], ["Ru", "2d", 0.5, 0, 0.5]], "relaxed_in": "r²SCAN", "starting_structure": "a calculated one from the Alexandria database"}, "ground_state": {"method": "r²SCAN", "program": "our DFT code", "energy_above_hull_meV_per_atom": 46, "magnetic_order": "none"}, "run_times": {"this_property": ["Our DFT code, r²SCAN single point with Bader charges (6 atoms, 392 k-points): 25 s on 4 vCPUs (AMD EPYC)."]}}